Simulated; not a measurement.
{"material": "amorphous SiO₂/largely crystalline HfO₂ with an oxide layer of 75% Ho and 25% Ti", "family": "dipole layers between amorphous silica and largely crystalline hafnia", "design": {"dopant": "Ti", "codopant": "Ho", "share": 75}, "added_cations_1e14_per_cm2": {"Ho": 5.44, "Ti": 1.81}, "method": "Learned potentials made this structure. NEP89 quenched the two films, and PET-MAD relaxed them, and then, with every mass set to 25 u, melted the middle of the stack at 5000 K, held it at 3200 K for 4.5 ps, cooled it to 1400 K in 9 ps and then to 100 K, and relaxed it. r²SCAN in our DFT code at 500 eV (PAW, Γ point, dipole correction) then relaxed it for up to 12 steps, towards 0.12 eV/Å. Atoms tagged 0 stayed where the potentials put them, and those tagged 2 moved as one body. The undoped stacks' and crystalline oxides' values were calculated beforehand in our DFT code, with the same PAW files. A threshold shift is the vacuum step of a blank, which is the same stack with a layer of HfO₂, less this stack's. The learned potential is poor for open 4f shells, so it melted Y in place of Ho, and only the DFT relaxation tells the two apart. There Ho is trivalent, with its 4f electrons held in the core, so their levels are left out of the gap.", "check_against_measurements": "This method missed its check: for six elements, differences between mean shifts were 0.32 V off, where 0.25 was allowed and predicting no change gives 0.44. That supports a large change's direction, and not its size. The other quantities are unchecked. No measured shift was compared for Ho. Measured with Ti alone, in other stacks: about +0.25 V for 1 nm of its oxide (Maeng et al., Applied Physics Letters 96, 082905, 2010).", "limits": "There is no silicon channel, gate metal or fixed charge, and the layer was put at the interface by hand. The potentials have no explicit long-range electrostatics. PET-MAD's energies favour large dipoles more than r²SCAN's do, so it probably exaggerates differences between layers. The slab's free faces can set its gap. The melt's height is fixed by an assumed volume for each oxide, which the added thickness mostly repeats.", "note": "This is one small glass. Its step scatters from glass to glass by 0.6 to 1.2 V, depending on the layer, so only the mean of many is a prediction. A state's shares are as our DFT code divides it among the atoms, and another division would give other shares.", "caution": "Some of these results are doubtful; see the notes after them.", "zero_of_the_shifts": "The blank only adds HfO₂ to HfO₂, which should shift nothing, yet its vacuum step lies 0.26 ± 0.05 V from that of the stack with no layer, for an unknown cause. So the zero of these shifts is unsure by about that much, and those from the blank were mostly more negative than the measured ones. This layer's mean shift is negative from the blank and positive from the stack with no layer, so the calculation doesn't show which way it moves a threshold.", "threshold_shift_of_all_cells_V": {"mean": -0.199, "standard_error": 0.074, "cells": 127, "mean_from_the_stack_with_no_layer": 0.061}, "r2SCAN": {"vacuum_step_hafnia_less_silica_eV": -1.169, "slab_gap_eV": 3.931, "highest_filled_state_shares": {"Si": 0.01, "O": 0.95, "Hf": 0.04, "Ho": 0.0, "Ti": 0.0}, "lowest_empty_state_shares": {"Si": 0.0, "O": 0.24, "Hf": 0.05, "Ho": 0.02, "Ti": 0.68}, "threshold_shift_V": -0.371, "largest_force_left_eV_per_angstrom": 0.076, "dopants": {"Ho": {"effective_coordination_number": 4.82, "oxygen_bond_angstrom": 2.234, "share_of_its_oxygens_on_Si": 0.54, "share_of_its_oxygens_on_Hf": 0.35}, "Ti": {"effective_coordination_number": 3.99, "oxygen_bond_angstrom": 1.835, "share_of_its_oxygens_on_Si": 0.25, "share_of_its_oxygens_on_Hf": 0.38}}, "Si_O_Si_bridges": 40, "oxygens_on_one_Si": 16, "O_O_bonds": 0}, "structure_from_the_learned_potentials": {"cell_angstrom": [10.5, 10.5, 30.0], "elements": "Si O Si O O O O Si Si Si O Si Si O O O O O Si O O O Si Si O O Si O O Si Si O Si O O O O O Si O O Si O O O O O Si Si O O O O Si Si O O O O O O Si Si O O O O Si O Si O O O Hf Hf O Hf Hf O Hf Hf O O O O O O O O O Hf Hf Hf O O O O O O O Hf Hf Hf Hf O O O O Hf O O O Hf O O Hf O O O O O Hf O O O O O Hf O O O O Hf O Hf Hf Hf Hf O O O O O Hf O O O Ho O O O Ti Ho O O Ti O O O Ho Ho Ho O Ho O", "tags": "111110010000110110011101010101100001001110000101001011000001110010111011222111211211211111222111121211121212111112122212112122121112111112111221111111111111111111111", "positions_angstrom": [[4.964, 7.941, 11.197], [4.278, 4.686, 17.06], [1.566, 4.402, 10.942], [3.42, 0.689, 12.381], [7.078, 0.675, 9.755], [4.228, 0.771, 6.332], [3.615, 0.023, 8.687], [9.726, 6.317, 10.377], [8.544, 1.323, 6.448], [1.654, 8.799, 6.953], [7.317, 7.693, 6.43], [6.32, 3.353, 6.485], [6.79, 5.87, 10.117], [5.315, 5.16, 9.881], [10.498, 6.438, 8.874], [4.292, 7.382, 12.571], [0.402, 5.589, 11.289], [3.289, 8.769, 6.784], [4.272, 9.977, 7.302], [5.091, 9.547, 11.254], [0.803, 0.739, 12.647], [6.409, 7.199, 10.999], [1.027, 1.058, 6.164], [6.332, 2.156, 9.567], [3.034, 5.487, 8.35], [4.939, 1.705, 10.409], [7.544, 6.204, 7.072], [8.333, 5.448, 10.612], [8.376, 9.32, 8.313], [3.966, 0.79, 15.771], [4.908, 0.627, 11.614], [3.107, 3.1, 7.459], [0.102, 6.146, 7.294], [7.594, 2.522, 5.9], [7.888, 10.376, 6.033], [9.646, 0.237, 10.39], [9.104, 5.886, 6.765], [1.35, 9.315, 8.494], [2.016, 10.46, 11.858], [9.332, 7.72, 11.141], [2.919, 5.34, 10.954], [2.081, 4.222, 7.994], [1.308, 1.248, 7.769], [0.946, 4.78, 6.986], [2.177, 1.953, 5.386], [1.612, 3.348, 12.091], [8.712, 1.345, 8.093], [8.84, 8.231, 12.656], [7.343, 9.203, 7.033], [6.665, 4.953, 6.492], [6.059, 0.942, 12.754], [1.139, 9.95, 5.906], [5.047, 10.119, 15.415], [3.845, 5.854, 9.711], [8.544, 0.18, 9.217], [5.803, 9.532, 7.424], [6.145, 2.661, 7.963], [0.892, 7.412, 6.644], [7.179, 6.339, 8.651], [8.99, 1.94, 12.412], [1.387, 3.816, 9.426], [9.748, 0.641, 12.006], [2.012, 0.276, 8.881], [4.918, 3.121, 5.648], [7.333, 8.32, 13.324], [10.025, 1.533, 5.804], [1.82, 0.625, 10.397], [8.729, 4.176, 15.926], [7.036, 3.25, 10.481], [3.613, 2.255, 6.159], [4.051, 7.46, 9.92], [9.17, 9.813, 12.72], [2.025, 9.648, 22.765], [9.031, 7.976, 23.896], [0.292, 5.54, 22.287], [1.824, 7.024, 18.147], [9.074, 2.652, 21.697], [8.959, 0.65, 16.852], [9.04, 4.55, 22.793], [4.203, 4.799, 18.994], [5.588, 7.8, 20.078], [7.282, 6.731, 24.024], [3.702, 6.26, 20.339], [7.276, 1.055, 21.509], [5.529, 1.584, 23.47], [7.13, 7.309, 16.262], [7.343, 8.9, 20.44], [5.518, 9.626, 18.93], [1.537, 7.375, 15.301], [7.354, 4.616, 16.835], [3.772, 0.249, 23.303], [7.273, 0.248, 23.314], [5.528, 7.985, 23.889], [3.714, 1.153, 17.445], [3.782, 3.666, 21.008], [0.297, 1.077, 21.46], [0.348, 6.273, 20.341], [3.784, 9.171, 24.606], [8.992, 10.04, 18.701], [9.032, 1.58, 23.486], [0.258, 0.3, 19.56], [1.975, 2.348, 17.527], [3.861, 0.226, 19.514], [3.792, 5.543, 22.286], [1.992, 9.718, 18.839], [2.03, 1.584, 23.468], [7.299, 6.386, 20.39], [2.02, 7.077, 22.089], [7.69, 3.262, 18.538], [3.651, 1.042, 21.464], [0.325, 3.609, 21.274], [7.256, 1.311, 17.81], [2.043, 2.61, 21.636], [5.542, 4.557, 22.783], [7.916, 0.349, 15.182], [0.271, 0.246, 23.313], [5.522, 7.076, 22.083], [3.781, 6.729, 24.026], [4.185, 2.111, 14.901], [0.277, 9.166, 24.614], [0.2, 8.896, 20.405], [7.156, 0.276, 19.577], [7.271, 9.169, 24.614], [5.339, 6.62, 18.404], [2.041, 4.554, 22.784], [0.282, 6.725, 24.032], [5.924, 3.96, 19.177], [7.296, 5.541, 22.285], [9.444, 7.145, 18.236], [9.194, 4.396, 19.068], [0.411, 1.1, 17.6], [5.53, 9.649, 22.754], [6.58, 10.028, 14.144], [8.89, 1.873, 19.754], [0.146, 5.494, 18.461], [8.953, 7.733, 20.098], [5.571, 2.606, 21.621], [2.027, 7.98, 23.894], [3.75, 8.84, 20.451], [1.945, 4.26, 18.332], [2.035, 1.749, 19.605], [9.034, 7.073, 22.088], [9.025, 9.644, 22.768], [1.99, 7.841, 20.034], [9.02, 2.765, 16.703], [9.783, 7.371, 13.661], [1.915, 8.902, 12.075], [2.507, 5.455, 16.072], [9.955, 5.244, 16.372], [9.996, 9.402, 16.259], [7.317, 3.577, 21.286], [5.987, 6.062, 16.715], [1.472, 7.08, 13.12], [1.717, 3.302, 15.805], [8.385, 4.153, 14.39], [4.525, 5.814, 13.567], [4.792, 6.372, 15.296], [2.42, 0.288, 15.452], [5.626, 4.623, 12.981], [9.242, 7.401, 15.904], [7.314, 3.197, 12.668], [2.278, 2.402, 13.881], [5.462, 1.507, 19.865], [1.567, 9.111, 16.63], [2.768, 5.266, 13.863]]}, "structure_after_r2SCAN": {"cell_angstrom": [10.5, 10.5, 30.0], "elements": "Si O Si O O O O Si Si Si O Si Si O O O O O Si O O O Si Si O O Si O O Si Si O Si O O O O O Si O O Si O O O O O Si Si O O O O Si Si O O O O O O Si Si O O O O Si O Si O O O Hf Hf O Hf Hf O Hf Hf O O O O O O O O O Hf Hf Hf O O O O O O O Hf Hf Hf Hf O O O O Hf O O O Hf O O Hf O O O O O Hf O O O O O Hf O O O O Hf O Hf Hf Hf Hf O O O O O Hf O O O Ho O O O Ti Ho O O Ti O O O Ho Ho Ho O Ho O", "tags": "111110010000110110011101010101100001001110000101001011000001110010111011222111211211211111222111121211121212111112122212112122121112111112111221111111111111111111111", "positions_angstrom": [[4.972, 8.002, 11.087], [4.722, 4.631, 16.759], [1.553, 4.416, 10.911], [3.515, 0.78, 12.339], [7.104, 0.7, 9.781], [4.228, 0.771, 6.332], [3.615, 0.023, 8.687], [9.741, 6.316, 10.359], [8.544, 1.323, 6.448], [1.654, 8.799, 6.953], [7.317, 7.693, 6.43], [6.32, 3.353, 6.485], [6.794, 5.886, 10.134], [5.293, 5.202, 9.913], [10.498, 6.438, 8.874], [4.292, 7.406, 12.451], [0.39, 5.566, 11.275], [3.289, 8.769, 6.784], [4.272, 9.977, 7.302], [5.147, 9.593, 11.198], [0.809, 0.588, 12.618], [6.422, 7.279, 10.935], [1.027, 1.058, 6.164], [6.371, 2.19, 9.547], [3.034, 5.487, 8.35], [4.968, 1.764, 10.365], [7.544, 6.204, 7.072], [8.339, 5.497, 10.637], [8.376, 9.32, 8.313], [4.438, 0.894, 15.522], [5.001, 0.675, 11.561], [3.107, 3.1, 7.459], [0.102, 6.146, 7.294], [7.594, 2.522, 5.9], [7.888, 10.376, 6.033], [9.731, 0.198, 10.297], [9.104, 5.886, 6.765], [1.35, 9.315, 8.494], [2.109, 10.528, 11.815], [9.412, 7.764, 11.04], [2.849, 5.464, 10.925], [2.081, 4.222, 7.994], [1.308, 1.248, 7.769], [0.946, 4.78, 6.986], [2.177, 1.953, 5.386], [1.685, 3.35, 12.041], [8.712, 1.345, 8.093], [9.044, 8.239, 12.57], [7.343, 9.203, 7.033], [6.665, 4.953, 6.492], [6.242, 0.976, 12.598], [1.139, 9.95, 5.906], [5.388, 10.14, 15.108], [3.839, 5.9, 9.687], [8.544, 0.18, 9.217], [5.803, 9.532, 7.424], [6.145, 2.661, 7.963], [0.892, 7.412, 6.644], [7.179, 6.339, 8.651], [9.148, 2.01, 12.198], [1.389, 3.81, 9.413], [9.821, 0.646, 11.891], [2.012, 0.276, 8.881], [4.918, 3.121, 5.648], [7.614, 8.122, 13.369], [10.025, 1.533, 5.804], [1.864, 0.73, 10.377], [9.113, 4.174, 15.645], [7.087, 3.302, 10.422], [3.613, 2.255, 6.159], [4.059, 7.513, 9.821], [8.971, 9.891, 12.548], [2.481, 9.598, 22.419], [9.487, 7.927, 23.55], [0.748, 5.49, 21.941], [2.282, 6.946, 17.784], [9.542, 2.599, 21.362], [9.389, 0.663, 16.549], [9.496, 4.501, 22.447], [4.578, 4.725, 18.696], [6.04, 7.764, 19.756], [7.738, 6.682, 23.678], [4.108, 6.207, 20.016], [7.747, 1.012, 21.169], [5.985, 1.535, 23.124], [7.528, 7.278, 16.132], [7.796, 8.854, 20.114], [5.966, 9.575, 18.6], [2.081, 7.425, 14.965], [7.755, 4.562, 16.601], [4.228, 0.199, 22.957], [7.729, 0.199, 22.968], [5.984, 7.935, 23.543], [4.25, 1.2, 17.196], [4.228, 3.605, 20.683], [0.758, 1.034, 21.122], [0.8, 6.235, 19.993], [4.239, 9.121, 24.26], [9.42, 10.001, 18.363], [9.488, 1.531, 23.14], [0.69, 0.266, 19.222], [2.424, 2.288, 17.209], [4.304, 0.176, 19.184], [4.248, 5.494, 21.94], [2.447, 9.662, 18.451], [2.486, 1.535, 23.122], [7.759, 6.341, 20.039], [2.476, 7.028, 21.743], [8.091, 3.246, 18.286], [4.091, 0.988, 21.122], [0.782, 3.567, 20.936], [7.697, 1.327, 17.528], [2.492, 2.559, 21.305], [5.998, 4.507, 22.437], [8.224, 0.354, 14.972], [0.726, 0.197, 22.967], [5.978, 7.027, 21.737], [4.237, 6.68, 23.68], [4.723, 2.23, 14.689], [0.733, 9.117, 24.268], [0.66, 8.868, 20.063], [7.596, 0.221, 19.25], [7.727, 9.12, 24.268], [5.716, 6.566, 18.128], [2.497, 4.505, 22.438], [0.738, 6.676, 23.686], [6.312, 3.916, 18.91], [7.752, 5.491, 21.939], [9.927, 7.13, 17.917], [9.646, 4.347, 18.751], [0.85, 1.071, 17.277], [5.986, 9.6, 22.408], [6.963, 10.006, 13.875], [9.384, 1.816, 19.425], [0.584, 5.434, 18.129], [9.41, 7.701, 19.769], [6.033, 2.563, 21.273], [2.483, 7.93, 23.548], [4.187, 8.79, 20.11], [2.403, 4.212, 18.08], [2.476, 1.692, 19.268], [9.49, 7.024, 21.742], [9.481, 9.594, 22.422], [2.436, 7.79, 19.668], [9.474, 2.753, 16.359], [10.206, 7.576, 13.478], [2.148, 8.953, 11.894], [2.952, 5.535, 15.899], [10.318, 5.27, 16.058], [10.427, 9.407, 15.936], [7.789, 3.529, 20.903], [6.38, 6.01, 16.484], [1.859, 7.092, 12.852], [2.097, 3.418, 15.614], [8.678, 4.202, 14.132], [4.871, 5.902, 13.432], [5.129, 6.475, 15.138], [2.819, 0.557, 15.292], [6.04, 4.849, 12.745], [9.594, 7.419, 15.679], [7.472, 3.186, 12.58], [2.808, 2.724, 13.738], [5.917, 1.449, 19.55], [1.995, 9.185, 16.243], [3.241, 5.083, 13.719]]}, "notes_on_the_results": {"known_limit": "Where our DFT code holds a lanthanide's 4f shell in the core, it uses pslibrary's PAW files with an added f projector. That projector was set by agreement with VASP, so a repeat in VASP isn't wholly independent. "}, "run_times": ["melt and quench of 2 cells with the learned potential PET-MAD, 64 runs (165 atoms): 2,099 to 6,058 s each on 4 vCPUs (AMD EPYC, Intel Xeon).", "r²SCAN relaxation in our DFT code, 128 runs (165 atoms): 140 to 911 s each on 16 vCPUs (AMD EPYC, Intel Xeon).", "HSE06 single point in our DFT code, 4 runs (165 atoms): 481 to 736 s each on 16 vCPUs (AMD EPYC)."]}